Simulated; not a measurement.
{"formula": "Ag2PbP2O7", "space_group": "P-1", "property": "refractive index and optical absorption", "method": {"name": "r²SCAN by independent particles, moved to HSE06's gap, without excitons, local fields, phonons or spin–orbit coupling", "program": "dft", "known_error": "In our tests on 54 crystals with direct gaps over 1.2 eV, it missed the refractive index measured below the gap by 3% on average, while Abbe numbers were about a quarter too high, and absorption near the edge was often only half the measured."}, "notes": ["If p, d or f levels of Pb form a band edge, spin–orbit coupling mixes them, which can brighten a weak or forbidden transition, though not one that parity forbids, and can shrink the spread between polarisations.", "The onsets share the error of HSE06's gap. In our tests on 80 compounds of Cu or Ag, HSE06 missed the measured gap by 0.35 eV on average, and was usually too narrow.", "Coordinates of k are in the reciprocal axes of the conventional cell.", "The remaining notes are on the crystal's structure and ground state.", "r²SCAN puts Cu's and Ag's filled d levels too high, so such a compound's gap is typically 0.8 to 1.5 eV too narrow, and can close."], "caution": "Some of these results are doubtful; see the notes after them.", "values": {"refractive_index_at_long_wavelengths": 1.84, "electronic_permittivity": 3.38, "refractive_index_at_589_nm": 1.87, "refractive_index_at_589_nm_by_polarisation": {"at 43° from c": 1.86, "at 46° from b": 1.87, "at 33° from a": 1.88}, "birefringence_at_long_wavelengths": 0.019, "birefringence_at_589_nm": 0.02, "abbe_number": 40, "onset_of_direct_absorption_at_1_per_μm_eV": 4.46, "onset_above_band_gap_eV": 0.47, "onset_of_direct_absorption_at_10_per_μm_eV": 5.87, "direct_absorption_at_589_nm_per_μm": 0, "efficiency_of_an_ideal_solar_cell_0.5_μm_thick_by_direct_absorption_percent": 0.0}, "structure": {"cell": {"a": 5.333, "b": 6.976, "c": 10.257, "alpha": 106.1, "beta": 91.84, "gamma": 112.56}, "sites": [["Ag", "2i", 0.0915, 0.2752, 0.0301], ["Ag", "2i", 0.3246, 0.5717, 0.8191], ["Pb", "2i", 0.1455, 0.1395, 0.3696], ["P", "2i", 0.2791, 0.6623, 0.3626], ["P", "2i", 0.5068, 0.8858, 0.1645], ["O", "2i", 0.0308, 0.7131, 0.3392], ["O", "2i", 0.2366, 0.431, 0.274], ["O", "2i", 0.1956, 0.0307, 0.8602], ["O", "2i", 0.3124, 0.6776, 0.0548], ["O", "2i", 0.3827, 0.7087, 0.5112], ["O", "2i", 0.3986, 0.0647, 0.1944], ["O", "2i", 0.473, 0.1743, 0.6944]], "relaxed_in": "r²SCAN", "starting_structure": "a measured one from the Crystallography Open Database"}, "ground_state": {"method": "r²SCAN", "program": "dft", "energy_above_hull_meV_per_atom": 4, "magnetic_order": "none"}, "notes_on_the_results": {"notes": ["Every transition is moved up by 1.27 eV, which makes the least direct gap 4.16 eV, as in HSE06. The band gap in HSE06 is 4.00 eV, and without phonons nothing is absorbed between the two.", "The transition across r²SCAN's least direct gap, at the zone-boundary point k = (0, 0, 0.5), is forbidden or nearly so: its Kane energy 2|p|²/m is under 0.01 eV. The first transition at that point whose mean Kane energy is 1 eV or more lies 2.72 eV higher.", "Direct absorption that is under 1 per μm, but can still matter in a thick piece, begins at the least direct gap of 4.16 eV.", "Some polarisation reaches 1 per μm at 4.38 eV, and at 4.52 eV all of them do, a spread of 0.14 eV. The first polarisation lies at 32° from b and the last at 61° from b, 81° apart.", "Up to 11 eV, the mean ε₂, smoothed, has a peak of 3.6 at 9.8 eV.", "Spin–orbit coupling, which is left out, narrows the least direct gap by 0.06 eV, and may move the onsets by as much."]}, "run_times": {"this_property": ["HSE06 single point with band energies (24 atoms, 30 k-points, bands at 7 k-points): 53 s on 16 vCPUs (AMD EPYC).", "r²SCAN single point with independent-particle optics, 2 runs (24 atoms, 64 k-points): 22 s (1 k-point for the optics, 38 empty bands) and 5.9 min (72 empty bands) on 16 vCPUs (AMD EPYC).", "Together these used 1.9 vCPU-hours."]}}